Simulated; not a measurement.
{"formula": "Ca2MgSbO6", "space_group": "P2_1/c", "property": "Bader charges", "method": {"name": "r²SCAN, with Bader's analysis of the density", "program": "our DFT code", "known_error": "In our tests on over 100 crystals, our DFT code's and VASP's mean charges of an element differed by 0.01 e in the median, and by about 0.3 e at most, in perchlorates, where our DFT code's match a calculation with all the electrons."}, "notes": ["Sites are numbered by element in the order of the structure's list, and are given only where an element's atoms differ by 0.05 e or more.", "A Bader charge is not an oxidation state: in a salt it's usually smaller, and in an alloy it also counts how the atoms share the space.", "Our own script averages the atoms' charges, and gives any maximum of the density on a bond between two like atoms of a non-metal or metalloid to those atoms.", "Electrons between the atoms, as in an electride, count as an atom's unless the density has a maximum there.", "The values leave out spin–orbit coupling.", "The remaining notes are on the crystal's structure and ground state.", "r²SCAN can give a metal moments that are too large, or that the real one lacks, and can choose the wrong order."], "caution": "The crystal's structure or ground state is in some doubt; see the notes after the results.", "values": {"mean_charges_e": {"Ca": 1.61, "Mg": 1.77, "Sb": 3.06, "O": -1.34}, "charges_of_unlike_sites_e": {"O1": -1.38, "O2": -1.33, "O3": -1.32}, "mean_basin_volumes_Å3": {"Ca": 11.6, "Mg": 4.6, "Sb": 8.6, "O": 13.9}}, "structure": {"cell": {"a": 5.478, "b": 5.64, "c": 9.398, "beta": 124.52}, "sites": [["Ca", "4e", 0.2288, 0.053, 0.7459], ["Mg", "2a", 0, 0, 0], ["Sb", "2d", 0.5, 0, 0.5], ["O", "4e", 0.1646, 0.2001, 0.4531], ["O", "4e", 0.2503, 0.7161, 0.4465], ["O", "4e", 0.3516, 0.0304, 0.2546]], "relaxed_in": "r²SCAN", "starting_structure": "a calculated one from the Alexandria database"}, "ground_state": {"method": "r²SCAN", "program": "our DFT code", "energy_above_hull_meV_per_atom": 75, "magnetic_order": "ferromagnetic", "kind_of_order_is_decided_in_this_method": false}, "notes_on_the_results": {"notes": ["The remaining notes are on the crystal's structure and ground state.", "The magnetic order is undecided, since the lowest states are too close to rank with confidence.", "The crystal's carriers and moments are those of holes in its anions' p bands. A functional without exact exchange spreads such holes too far, and so can a hybrid on the same symmetric structure. A real crystal would probably trap them, on single anions or in bonds between two, and not be a magnetic metal."]}, "run_times": {"this_property": ["Our DFT code, r²SCAN single point with Bader charges (20 atoms, 420 k-points, spin-polarised): 75 s on 16 vCPUs (AMD EPYC)."]}}